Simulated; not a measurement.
{"formula": "BiCrTiO6", "space_group": "P4_2nm", "property": "band gap", "method": {"name": "HSE06, without phonons or spin–orbit coupling, but for the values that name the coupling", "program": "dft", "known_error": "In our tests on 44 magnetic insulators of 3d metals, HSE06 missed the measured gap, mostly an edge of absorption, by 0.7 eV on average, and was usually too wide."}, "notes": ["That is with the moments along c, and is only an estimate, since a magnet's band edges may be other states in the two methods.", "The remaining notes are on the crystal's structure and ground state.", "r²SCAN+U can choose the wrong magnetic order, or give one to a crystal that really has none."], "structure": {"cell": {"a": 4.688, "c": 9.299}, "sites": [["Bi", "2a", 0, 0, 0], ["Cr", "2a", 0, 0, 0.3331], ["Ti", "2a", 0, 0, 0.6646], ["O", "4c", 0.1829, 0.1829, 0.5024], ["O", "4c", 0.1995, 0.1995, 0.8241], ["O", "4c", 0.2002, 0.2002, 0.1754]], "relaxed_in": "r²SCAN+U (U = 1 eV on Cr and 1.4 eV on Ti)", "starting_structure": "a calculated one from the Alexandria database"}, "values": {"band_gap_eV": 2.0, "gap_type": "direct", "valence_top_at": "M", "conduction_bottom_at": "M", "least_direct_gap_eV": 2.0, "band_gap_with_spin_orbit_eV": 2.04, "sizes_of_the_largest_moments_within_atomic_spheres_μB": {"Cr": 2.43}}, "ground_state": {"method": "r²SCAN+U", "program": "dft", "energy_above_hull_meV_per_atom": 96, "band_gap_eV": 0.84, "band_gap_with_spin_orbit_eV": 0.87, "magnetic_order": "antiferromagnetic"}, "notes_on_the_results": {"notes": ["The conduction bands are as low at Γ, to within 0.01 eV.", "The gap with spin–orbit coupling is HSE06's, plus the 0.04 eV that the coupling adds to the gap in r²SCAN+U on this structure.", "The coupling changes the ground state's gap, and its direct gaps on average, by so little that the bands are taken not to be inverted by it."]}, "run_times": {"this_property": ["HSE06 single point with band energies (18 atoms, 75 k-points, bands at 5 k-points, spin-polarised): 79 s on 16 vCPUs (AMD EPYC)."]}}